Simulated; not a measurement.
{"formula": "Pd5SnSi", "space_group": "P4/mmm", "property": "Seebeck coefficient against doping and temperature", "of": {"carriers": "electrons"}, "method": {"name": "Boltzmann equation at a constant relaxation time, on r²SCAN's bands with spin–orbit coupling", "program": "The DFT code and BoltzTraP2 26.3.1", "known_error": "In our tests on six undoped semimetals at 300 K, it had the wrong sign in four, and missed the measured coefficients by 9 to 177 μV/K. In later tests with the DFT code on ScAs and WSi₂, whose bands overlap by over 1 eV, it had the right signs, and missed their small coefficients by up to 7 μV/K. Our only test on a doped crystal whose bands overlap by over 0.1 eV in r²SCAN was Cu₃SbSe₄, which is really a semiconductor, and there it missed measured coefficients by up to 340 μV/K."}, "notes": ["Each mass is that of one parabolic band with as many electrons and the same conductivity or Seebeck coefficient. Those are of the electrons alone, and count the undoped crystal's own among them.", "The values without an axis are for grains of all orientations side by side.", "While one sign of carrier conducts, the coefficient depends on how the relaxation time changes with energy, and not on its length. The second set of values has scattering in proportion to the density of states, which in doped crystals missed measurements by more, nearly always falling short, and sometimes had the wrong sign. Among undoped semimetals it had the measured sign in CoSi, NbP, NbAs, TaAs and ScAs, but on r²SCAN's bands not in Fe₂VAl.", "Doping only moves the Fermi level in the static crystal's bands, which is crude at 10²¹ per cm³. Phonon drag and polarons are left out, and whether the crystal can be so doped or so heated isn't calculated."], "caution": "Some of these results are doubtful; see the notes after them.", "values": {"net_doping_per_cm3": [1e+18, 1e+19, 1e+20, 1e+21], "seebeck_coefficient_microvolt_per_K": {"300 K": [4, 4, 3, -1], "600 K": [7, 7, 6, -2], "900 K": [9, 9, 7, -4]}, "seebeck_coefficient_with_scattering_by_density_of_states_microvolt_per_K": {"300 K": [8, 8, 9, 8], "600 K": [12, 12, 13, 13], "900 K": [14, 14, 14, 15]}, "seebeck_coefficient_by_axis_microvolt_per_K": {"a": {"300 K": [4, 4, 4, -1], "600 K": [7, 7, 7, -2], "900 K": [9, 9, 8, -4]}, "c": {"300 K": [3, 3, 3, -1], "600 K": [6, 6, 5, -2], "900 K": [8, 8, 7, -4]}}, "conductivity_over_relaxation_time_1e18_per_ohm_m_s": {"300 K": [250, 250, 250, 240], "600 K": [250, 250, 250, 250], "900 K": [260, 260, 260, 260]}, "conductivity_over_relaxation_time_by_axis_1e18_per_ohm_m_s": {"a": {"300 K": [230, 230, 230, 230], "600 K": [240, 240, 240, 240], "900 K": [250, 250, 250, 240]}, "c": {"300 K": [280, 280, 280, 270], "600 K": [280, 280, 280, 280], "900 K": [290, 290, 290, 290]}}, "undoped_seebeck_coefficient_microvolt_per_K": {"300 K": 4, "600 K": 7, "900 K": 9}, "undoped_seebeck_coefficient_with_scattering_by_density_of_states_microvolt_per_K": {"300 K": 8, "600 K": 12, "900 K": 14}, "undoped_seebeck_coefficient_by_axis_microvolt_per_K": {"a": {"300 K": 4, "600 K": 7, "900 K": 9}, "c": {"300 K": 3, "600 K": 6, "900 K": 8}}, "undoped_conductivity_over_relaxation_time_1e18_per_ohm_m_s": {"300 K": 250, "600 K": 250, "900 K": 260}, "undoped_conductivity_over_relaxation_time_by_axis_1e18_per_ohm_m_s": {"a": {"300 K": 230, "600 K": 240, "900 K": 250}, "c": {"300 K": 280, "600 K": 280, "900 K": 290}}, "undoped_carriers_of_each_sign_per_cm3": {"300 K": 1.7e+21, "600 K": 1.8e+21, "900 K": 1.9e+21}, "fermi_level_above_the_conduction_band_bottom_eV": {"300 K": [0.92, 0.92, 0.93, 1.02], "600 K": [0.92, 0.92, 0.93, 1.02], "900 K": [0.92, 0.92, 0.93, 1.01]}, "conductivity_mass_in_electron_masses": {"300 K": [0.52, 0.52, 0.52, 0.53], "600 K": [0.52, 0.52, 0.52, 0.53], "900 K": [0.52, 0.52, 0.52, 0.54]}, "seebeck_mass_in_electron_masses": {"300 K": [0.91, 0.91, 0.94, 1.2], "600 K": [0.93, 0.93, 0.96, 1.2], "900 K": [0.98, 0.98, 1.0, 1.2]}, "highest_power_factor_over_relaxation_time_1e10_W_per_m_K2_s": {"300 K": 0.033, "600 K": 0.11, "900 K": 0.38}, "doping_at_that_power_factor_per_cm3": {"300 K": 1e+21, "600 K": 1e+21, "900 K": 1e+21}, "seebeck_coefficient_at_that_power_factor_microvolt_per_K": {"300 K": -1, "600 K": -2, "900 K": -4}, "overlap_of_these_bands_eV": 2.42}, "structure": {"cell": {"a": 3.972, "c": 6.944}, "sites": [["Pd", "1a", 0, 0, 0], ["Pd", "4i", 0, 0.5, 0.2957], ["Sn", "1c", 0.5, 0.5, 0], ["Si", "1b", 0, 0, 0.5]], "relaxed_in": "r²SCAN", "starting_structure": "a calculated one from the Materials Project"}, "ground_state": {"method": "r²SCAN", "program": "dft", "energy_above_hull_meV_per_atom": 0, "magnetic_order": "none"}, "notes_on_the_results": {"notes": ["The undoped crystal's own electrons and holes change the coefficient by 10 μV/K or more up to 10²¹ per cm³ at 300 K, up to 10²¹ at 600 K and up to 10²¹ at 900 K, and the second set's often at heavier doping and lower temperature too. Those values, of which some even have their sign reversed, hang on the overlap, and on giving electrons and holes the same relaxation time.", "The bands have an overlap of 2.42 eV, against an overlap of 2.53 eV without spin–orbit coupling. A narrow gap or an overlap can change much with the method, and these results with it.", "Within 0.3 eV of their bottom, the conduction bands have minima at a point near k = (0.5, 0.41, 0) (one valley). Here k is in the reciprocal axes of the conventional cell. Valleys with a barrier of under 15 meV between them count as one.", "BoltzTraP2 interpolated the bands from 823 k-points that symmetry leaves distinct, and misses further points in and around the overlap by about 10 meV.", "If the real crystal has a gap, even HSE06 may leave it too narrow or closed, since the structure was relaxed without one, which can move the bonds that set it.", "The undoped values hang on the overlap, and the coefficient above all on the assumption that electrons and holes have the same relaxation time.", "The highest power factor is sought among the dopings of 10¹⁷ to 10²¹ per cm³ that give the coefficient the carriers' own sign, and leave the Fermi level within 0.5 eV of the overlap. At 300, 600 and 900 K it is still rising at one of those limits. At 300, 600 and 900 K its coefficient is under 100 μV/K in size, so the carriers' own conduction of heat would leave a poor thermoelectric."]}, "run_times": {"this_property": ["r²SCAN+SOC single point with band energies, 4 runs (7 atoms, 486 k-points): from 11 s (bands at 50 k-points) to 42 s (bands at 274 k-points) on 16 vCPUs (AMD EPYC), summing to 1.9 min.", "BoltzTraP2, band interpolation and Boltzmann transport (7 atoms, 13 bands, 823 irreducible k-points): 35 s on 4 vCPUs (Intel Xeon).", "BoltzTraP2, band interpolation and search for valleys (7 atoms, 13 bands, 823 irreducible k-points): 29 s on 4 vCPUs (Intel Xeon).", "Together these used 35 vCPU-minutes."]}}